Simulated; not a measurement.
{"formula": "MnFe6Ga", "space_group": "P-6m2", "property": "surface energy and work function", "of": {"face": "(1 0 -1 0)", "terminations": ["FeGa, with 2 Fe at 0.74 Å beneath it as cut", "MnFe, with 2 Fe at 0.75 Å beneath it as cut"]}, "method": {"name": "r²SCAN on a slab", "program": "dft", "known_error": "In our r²SCAN tests on four faces of Fe and Ni, work functions were 0.25 to 1.0 eV too low, and Fe's mean surface energy matched measurement; other magnets' are untested."}, "notes": ["The slab was started in the crystal's magnetic order, and no other was tried at the face.", "The surface stress is rough: in our test on one face of a metal, it went from 0.8 to 1.9 N/m with the mesh and the thickness.", "The moments are sizes, for each element's outermost atoms, however deep those lie. Each is within a sphere whose radius is about 0.4 of its atom's shortest bond, so a change in that bond at the face changes the value by that alone.", "The slab's two sides differ, so its energy and stress are their means, and any pair of numbers is in the order of the terminations.", "The slab is bare and stoichiometric. A learned potential (PET-OMat) chose its cut and starting positions, from which r²SCAN relaxed it, with its middle held. A reconstruction may have been missed, and no other thickness was tried.", "The remaining notes are on the crystal's structure and ground state.", "r²SCAN puts the magnetic metals Cr, Fe and Co too low in energy beside many of their compounds, so one that has been made can seem unstable, most of all where that element is among its competing phases.", "r²SCAN can give a metal moments that are too large, or that the real one lacks, and can choose the wrong order."], "values": {"mean_surface_energy_J_per_m2": 1.83, "work_function_eV": [4.67, 4.38], "mean_tensile_surface_stress_averaged_over_directions_N_per_m": 1.4, "outer_atoms_move_out_from_slab_middle_A": [{"Ga": 0.04, "Fe": -0.12}, {"Fe": -0.05, "Mn": 0.26}], "moment_within_spheres_of_topmost_atoms_μB": [{"Fe": 2.84, "Mn": 3.9}, {"Fe": 2.81, "Mn": 4.23}], "their_moment_within_spheres_in_the_crystal_μB": [{"Fe": 2.49, "Mn": 3.91}, {"Fe": 2.5, "Mn": 3.91}]}, "structure": {"cell": {"a": 5.169, "c": 4.194}, "sites": [["Mn", "1a", 0, 0, 0], ["Fe", "3j", 0.5074, 0.4926, 0], ["Fe", "3k", 0.8249, 0.1751, 0.5], ["Ga", "1d", "1/3", "2/3", 0.5]], "relaxed_in": "r²SCAN", "starting_structure": "a calculated one from the Alexandria database", "slab": {"atoms": 24, "thickness_A": 13.4, "surface_cell": {"a": 4.19, "b": 5.17, "gamma": 90.0}}}, "ground_state": {"method": "r²SCAN", "program": "dft", "energy_above_hull_meV_per_atom": 118, "magnetic_order": "ferrimagnetic"}, "notes_on_the_results": {"notes": ["The cut breaks 18.4 Fe–Fe (2.70 to 2.71 Å), 18.4 Fe–Ga (2.59 to 2.61 Å) and 18.4 Mn–Fe (2.59 to 2.62 Å) bonds per nm², for the two new faces together."]}, "run_times": {"this_property": ["The learned potential PET-OMat, first guess at the structure, which DFT may not use (8 atoms): 9 s on 4 vCPUs (Intel Xeon).", "The learned potential PET-OMat, screening and relaxations of candidate slabs, 3 runs (at most 96 atoms): from 21 s (1 face) to 1.7 min (12 faces) on 16 vCPUs, summing to 3.0 min.", "r²SCAN relaxation in a fixed cell (24 atoms, 63 k-points, spin-polarised, cell with vacuum, 6 steps): 7.2 min on 4 vCPUs (Intel Xeon Platinum 8488C).", "r²SCAN single point (24 atoms, 143 k-points, spin-polarised, cell with vacuum): 46 s on 16 vCPUs (AMD EPYC).", "r²SCAN single point, 2 runs (8 atoms, spin-polarised): 40 s (1,936 k-points) and 4.8 min (2,145 k-points) on 4 vCPUs.", "r²SCAN relaxation in a fixed cell, 3 runs (spin-polarised, cell with vacuum): from 73 s (24 atoms, 49 k-points, 7 steps) to 13 min (64 atoms, 21 k-points, 6 steps) on 16 vCPUs (Intel Xeon), summing to 19 min.", "r²SCAN single point, 5 runs (spin-polarised): from 61 s (24 atoms, 121 k-points, cell with vacuum) to 9.0 min (64 atoms, 55 k-points, cell with vacuum) on 16 vCPUs, summing to 16 min.", "Together these used 11 vCPU-hours.", "These runs were for 4 cuts of its faces together."]}}